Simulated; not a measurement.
{"formula": "Sc2BC2", "space_group": "I4/mmm", "property": "electric field gradients and quadrupole couplings", "method": {"name": "r²SCAN", "program": "dft", "known_error": "In our tests on 74 crystals, 83 quadrupole couplings of various elements lay typically 10% from the measured ones, and within 25% four times in five, though small ones can be far off."}, "notes": ["The gradients are for atoms at rest. Vzz is the tensor's principal value of largest size. A coupling is the size of eQVzz/h, for the isotope's tabulated quadrupole moment Q (Stone, IAEA, INDC(NDS)-0833, 2021)."], "caution": "Some of these results are doubtful; see the notes after them.", "structure": {"cell": {"a": 3.334, "c": 10.655}, "sites": [["Sc", "4e", 0, 0, 0.3476], ["B", "2a", 0, 0, 0], ["C", "4e", 0, 0, 0.1386]], "relaxed_in": "r²SCAN", "starting_structure": "a calculated one from the Materials Project"}, "values": {"sites": {"Sc": {"Vzz_1e21_V_per_m2": 3.82, "asymmetry": 0.0, "isotope": "45Sc", "quadrupole_coupling_size_MHz": 20.3, "highest_NQR_line_MHz": 4.35}, "B": {"Vzz_1e21_V_per_m2": -2.81, "asymmetry": 0.0, "Vzz_axis": "along c (towards a neighbouring C)", "isotope": "11B", "quadrupole_coupling_size_MHz": 2.76, "highest_NQR_line_MHz": 1.38}, "C": {"Vzz_1e21_V_per_m2": -0.8, "asymmetry": 0.0}}}, "ground_state": {"method": "r²SCAN", "program": "dft", "energy_above_hull_meV_per_atom": 0, "magnetic_order": "none"}, "notes_on_the_results": {"notes": ["By Löwdin's projections, B's p orbital along the axis of Vzz holds 0.92 electrons, and the two across it 0.79 each on average. These counts move charge from anions to cations, so they compare only between sites with like neighbours, and to about 0.03 electron. So small an imbalance says little about the gradient.", "At Sc and C, a coarser mesh of k-points may change the gradient by up to a quarter, or by 0.04 × 10²¹ V/m² where it is small."]}, "run_times": {"this_property": ["r²SCAN single point with electric field gradients, 2 runs (5 atoms): 8 s (3,200 k-points) and 20 s (6,912 k-points) on 4 vCPUs (Intel Xeon).", "r²SCAN single point (5 atoms, 1,728 k-points): 5 s on 4 vCPUs (AMD EPYC).", "Together these used 2.2 vCPU-minutes."]}}